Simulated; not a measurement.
{"formula": "MgRh3", "space_group": "Imm2", "property": "relaxed structure and formation energy", "method": {"name": "r²SCAN", "program": "dft", "known_error": "On alloys and other crystals with few anions or none in our tests, it missed measured formation enthalpies by 0.05 eV per atom and volumes by 1.5% on average. Its competing phases and elements may have used one too. Put on one zero, their energies agreed within 0.13 meV per atom in nine of ten, but about one magnetic run in fifty ended in another state."}, "notes": ["A learned potential took the relaxation's first steps, and DFT finished it. No distortion of lower symmetry was looked for, except any that an order of spins or orbitals brings, so the crystal may be unstable against one.", "The hull is built from a list of measured and predicted phases of these elements, in the same method. Most of those were relaxed by a learned potential and then loosely by DFT, which in a few left the potential's cell as it was.", "In our tests the cohesive energies of 22 transition metals missed by 0.4 eV per atom on average, and a compound carries its elements' errors in proportion.", "The states at the Fermi level are averaged over about 0.1 eV.", "A label such as Rh1 counts that element's sites, in the structure's order.", "The formation energy is relative to hcp Mg and fcc Rh.", "The relaxed crystal is itself among the listed phases, one from the Materials Project."], "caution": "Some of these results are doubtful; see the notes after them.", "structure": {"cell": {"a": 2.752, "b": 8.706, "c": 4.716}, "sites": [["Mg", "2a", 0, 0, 0], ["Rh", "2b", 0, 0.5, 0.0129], ["Rh", "4d", 0, 0.246, 0.3291]], "relaxed_in": "r²SCAN", "before_relaxation": {"source": "a calculated one from the Materials Project", "space_group": "Imm2", "cell": {"a": 2.757, "b": 8.712, "c": 4.714}, "sites": [["Mg", "2a", 0, 0, 0], ["Rh", "2b", 0, 0.5, 0.0127], ["Rh", "4d", 0, 0.246, 0.3287]]}}, "values": {"formation_energy_eV_per_atom": -0.267, "energy_above_hull_meV_per_atom": 0, "cohesive_energy_eV_per_atom": 4.77, "band_gap_eV": 0.0, "states_at_fermi_level_per_eV_per_atom": 0.6, "unenhanced_sommerfeld_coefficient_mJ_per_K2_per_mol_of_atoms": 1.4, "density_g_per_cm3": 9.79, "volume_Å3_per_atom": 14.12, "magnetic_order": "none", "dimensions_of_bonding": 3, "is_polar": true, "nearest_neighbours_Å": {"Mg–Rh": 2.64, "Rh–Rh": 2.67}, "neighbours": {"Mg": "10 Rh at 2.64 to 2.78 Å and 2 Mg at 2.75 Å [anticuboctahedron]", "Rh1": "8 Rh (2 at 2.67, 4 at 2.69 and 2 at 2.75 Å) and 4 Mg (2 at 2.68 and 2 at 2.78 Å) [anticuboctahedron]", "Rh2": "3 Mg (1 at 2.64 and 2 at 2.73 Å) and 9 Rh at 2.67 to 2.75 Å [anticuboctahedron]"}, "lowest_mixture_of_other_formulas": [{"formula": "MgRh7", "space_group": "Fm-3m", "share_of_atoms": 0.667, "formation_energy_eV_per_atom": -0.15, "structure_is_from": "Alexandria"}, {"formula": "MgRh", "space_group": "Pm-3m", "share_of_atoms": 0.333, "formation_energy_eV_per_atom": -0.467, "structure_is_from": "the Materials Project"}], "energy_above_that_mixture_meV_per_atom": -11}, "notes_on_the_results": {"notes": ["Learned potentials relaxed some other structures of this formula and put them higher, and DFT didn't calculate them, so one may still be lower. The nearest is in space group I4/mmm, and is estimated to lie about 40 meV per atom higher.", "No lower state came from starting with parallel or opposed spins."]}, "run_times": {"relaxation_and_ground_state": ["r²SCAN single point, 10 runs: from 7 s (4 atoms, 540 k-points, light settings) to 17 s (4 atoms, 540 k-points, spin-polarised, light settings) on 4 vCPUs (AMD EPYC), summing to 2.0 min.", "r²SCAN single point, 2 runs (8 atoms, 384 k-points, spin-polarised, light settings): 8 s each on 16 vCPUs (AMD EPYC).", "r²SCAN relaxation (4 atoms, 648 k-points, 6 steps): 15 s on 4 vCPUs (AMD EPYC).", "r²SCAN relaxation (4 atoms, 3,888 k-points, 5 steps): 24 s on 16 vCPUs (AMD EPYC).", "r²SCAN single point with band energies (4 atoms, 784 k-points, bands at 588 k-points): 25 s on 4 vCPUs (AMD EPYC).", "Together these used 21 vCPU-minutes."]}}